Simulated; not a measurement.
{"formula": "Y2PdGa6", "space_group": "Fm-3m", "property": "optical response and colour of a metal", "method": {"name": "r²SCAN", "program": "dft", "known_error": "In our tests on 21 metals, its reflectance near 633 nm missed the measured one by 4 percentage points in the median, but by 19 to 28 in copper, TiN and AuAl₂, and in an earlier test by 38 in VN."}, "notes": ["The spectrum is that of independent particles, without local fields or spin–orbit coupling. The free electrons' damping isn't calculated, but taken as 0.1 eV. The transitions between bands are smeared by 0.1 eV, and their lifetimes, which would smooth peaks and dips, are left out.", "A reflectance is a flat surface's at normal incidence, and the colour is that of its mirror reflection in daylight. They and ε are means over polarisations. The film is free-standing and has that mean ε, and the sunlight is AM1.5G. The sphere is far smaller than the wavelength, and a value for a range is a mean over photon energy. The dip is the lowest clear local minimum from 390 to 750 nm, and its place is only rough.", "The lowest plasmon is taken as the first energy at which ε₁ rises through zero with an ε₂ under 2, or under 5 if that zero is sharp. The strongest peak of energy loss can lie far higher. Over 8 eV ε₁ often grazes zero, so the plasmon can be many eV wide, and another zero could have counted. Its energy hasn't been tested against measurement."], "values": {"unscreened_plasma_energy_of_free_electrons_eV": 4.28, "lowest_plasmon_eV": 14.31, "interband_onset_eV": null, "reflectance_percent": {"450 nm": 55, "550 nm": 62, "633 nm": 59, "650 nm": 57}, "permittivity_at_633_nm": {"ε1": 5.1, "ε2": 32}, "dip_in_reflectance": {"wavelength_nm": 430, "reflectance_percent": 54}, "interband_ε2": {"0.5 eV": 43, "0.75 eV": 29, "1 eV": 27, "1.25 eV": 30, "1.5 eV": 32, "2 eV": 33, "3 eV": 20, "5 eV": 9.6}, "colour_CIELAB": {"L*": 82, "a*": -1, "b*": 5, "C*": 5}, "sunlight_absorbed_by_an_opaque_piece_percent": 41, "daylight_through_a_10_nm_film_percent": 16, "absorption_of_a_small_sphere_in_water_um2_per_um3": {"400 to 700 nm": 12, "700 to 1350 nm": 4.2}, "mean_interband_ε2_from_800_to_2500_nm": 31}, "structure": {"cell": {"a": 8.753}, "sites": [["Y", "8c", 0.25, 0.25, 0.25], ["Pd", "4a", 0, 0, 0], ["Ga", "24e", 0.2855, 0, 0]], "relaxed_in": "r²SCAN", "starting_structure": "a guess, made by putting other elements into another crystal's structure, and relaxing or resizing it with learned potentials"}, "ground_state": {"method": "r²SCAN", "program": "dft", "energy_above_hull_meV_per_atom": 23, "magnetic_order": "none"}, "notes_on_the_results": {"notes": ["The mean ε₁ first rises through zero at 0.88 eV, but with an ε₂ of 29 that is too damped to count as a plasmon. The lowest zero that is sharp, or has little loss, is the plasmon at 14.31 eV.", "Up to 8 eV, the mean ε₂ of the transitions between bands has a local peak of 32 at 1.5 eV. It is already over 1 at 0.3 eV, the lowest energy that is looked at, so no onset is given. A clear window, in which it stays under 1 just above the plasmon, is looked for only where the plasmon lies under 5 eV.", "The absorption of a small sphere of it in water has no strong, clear peak between 0.5 and 5 eV, but rises to 55 μm² per μm³ by 5 eV. The sphere's plasmon needs ε₁ near −3.5 and a small ε₂."]}, "run_times": {"this_property": ["r²SCAN single point with independent-particle optics (9 atoms, 7×7×7 k-mesh, 125 bands, k·p interpolation between the k-points): 40 s on 4 vCPUs (AMD EPYC)."]}}